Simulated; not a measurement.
{"formula": "Ca2PtRhO6", "space_group": "C2/m", "property": "surface energy and band edges", "of": {"face": "(0 0 1)", "terminations": ["CaO, with O at 1.41 Å beneath it as cut", "O, with Pt at 0.33 Å beneath it as cut"]}, "method": {"name": "r²SCAN on a slab, with HSE06 for the band edges that are marked so", "program": "dft", "known_error": "Magnets with a gap are untested, and on ten faces of other crystals ionisation energies were on average 0.8 eV too low in r²SCAN and 0.4 eV off in HSE06, and up to 1.7 and 1.1 too low."}, "notes": ["The slab was started in the crystal's magnetic order, and no other was tried at the face.", "The band edges given are the crystal's own.", "The surface stress is rough: in our test on one face of a metal, it went from 0.8 to 1.9 N/m with the mesh and the thickness.", "The moments are sizes, for each element's outermost atoms, however deep those lie. Each is within a sphere whose radius is about 0.4 of its atom's shortest bond, so a change in that bond at the face changes the value by that alone.", "The cut breaks 19.4 Ca–O (2.49 to 2.51 Å) and 6.5 Pt–O (2.00 Å) bonds per nm², for the two new faces together.", "The slab's two sides differ, so its energy and stress are their means, and any pair of numbers is in the order of the terminations.", "The slab's atoms weren't shaken in DFT, so any distortion that orders the orbitals at the face may have been missed. In our tests with a U on six faces whose ions have a choice of orbitals, shaking lowered two surface energies, by 12 and 23%.", "The slab is bare and stoichiometric. A learned potential (PET-OMat) chose its cut and starting positions, from which r²SCAN relaxed it, with its middle held. A reconstruction may have been missed.", "The values leave out spin–orbit coupling.", "The remaining notes are on the crystal's structure and ground state.", "The magnetic orders were compared without spin–orbit coupling, which is strong on Rh, and can change which is lowest.", "r²SCAN can choose the wrong magnetic order, or give one to a crystal that really has none."], "caution": "Some of these results are doubtful; see the notes after them.", "values": {"mean_surface_energy_J_per_m2": 1.68, "ionisation_energy_eV": [3.62, 6.06], "electron_affinity_eV": [3.4, 5.84], "ionisation_energy_hse06_eV": [4.43, 7.61], "electron_affinity_hse06_eV": [2.86, 6.04], "work_function_eV": [3.55, 5.98], "mean_tensile_surface_stress_averaged_over_directions_N_per_m": -0.6, "outer_atoms_move_out_from_slab_middle_A": [{"O": 0.03, "Ca": -0.23}, {"O": -0.05}], "moment_within_spheres_of_topmost_atoms_μB": [{"Rh": 0.46}, {"Rh": 0.38}], "their_moment_within_spheres_in_the_crystal_μB": [{"Rh": 0.47}, {"Rh": 0.47}]}, "structure": {"cell": {"a": 9.874, "b": 3.126, "c": 7.289, "beta": 90.42}, "sites": [["Ca", "4i", 0.2489, 0, 0.2572], ["Pt", "2a", 0, 0, 0], ["Rh", "2c", 0, 0, 0.5], ["O", "4i", 0.0776, 0, 0.7475], ["O", "4i", 0.3703, 0, 0.9554], ["O", "4i", 0.3727, 0, 0.5513]], "relaxed_in": "r²SCAN", "starting_structure": "a calculated one, made by putting other elements into a structure from the Materials Project or the Crystallography Open Database and relaxing it with the learned potential PET-OMat", "slab": {"atoms": 40, "thickness_A": 29.2, "surface_cell": {"a": 3.13, "b": 5.18, "gamma": 107.6}}}, "ground_state": {"method": "r²SCAN", "program": "dft", "energy_above_hull_meV_per_atom": 0, "magnetic_order": "antiferromagnetic"}, "notes_on_the_results": {"notes": ["The slab has no gap. That may be because its faces have states of their own or charge passes between them, but also because its d or f electrons have filled other orbitals than in the crystal, so all its values are doubtful.", "HSE06 was run on a mesh that is coarse for a slab with no gap, so its band edges are less sure.", "HSE06 changes the step in potential across the face by 0.5 eV, far more than usual, so its band edges are less sure.", "Another cut of this face gives 1.61 J/m², as the mean of its two sides.", "The remaining notes are on the crystal's structure and ground state.", "Without a U, the gap in r²SCAN of a compound with moments on an open d shell can be several times too narrow."]}, "run_times": {"this_property": ["The learned potential PET-OMat, first guess at the structure, which DFT may not use (20 atoms): 10 s on 4 vCPUs (AMD EPYC).", "The learned potential PET-OMat, screening and relaxations of candidate slabs, 5 runs: from 8 s (at most 96 atoms) to 4.3 min (at most 96 atoms, 11 faces) on 16 vCPUs, summing to 9.9 min.", "r²SCAN relaxation in a fixed cell, 11 runs (spin-polarised, cell with vacuum): from 32 s (20 atoms, 64 k-points, 5 steps) to 12 min (120 atoms, 24 k-points, 6 steps) on 16 vCPUs, summing to 46 min.", "r²SCAN relaxation in a fixed cell (220 atoms, 12 k-points, spin-polarised, cell with vacuum, 5 steps): 7.1 min on 32 vCPUs (Intel Xeon).", "r²SCAN single point, 17 runs (spin-polarised): from 17 s (20 atoms, 36 k-points, cell with vacuum) to 13 min (40 atoms, 198 k-points, cell with vacuum) on 16 vCPUs, summing to 82 min.", "r²SCAN single point (20 atoms, 28 k-points, spin-polarised, cell with vacuum): 78 s on 4 vCPUs (Intel Xeon).", "r²SCAN single point (220 atoms, 24 k-points, spin-polarised, cell with vacuum): 11 min on 32 vCPUs (Intel Xeon).", "HSE06 single point with band energies (20 atoms, 54 k-points, bands at 4 k-points, spin-polarised): 2.5 min on 16 vCPUs (Intel Xeon).", "r²SCAN single point with band energies (20 atoms, 54 k-points, bands at 1 k-point, spin-polarised): 30 s on 4 vCPUs (Intel Xeon).", "r²SCAN single point with band energies, 2 runs (spin-polarised): 22 s (20 atoms, 90 k-points, bands at 1 k-point) and 3.9 min (40 atoms, 81 k-points, bands at 47 k-points, cell with vacuum) on 16 vCPUs (Intel Xeon).", "r²SCAN single point with band energies (220 atoms, 24 k-points, bands at 14 k-points, spin-polarised, cell with vacuum): 20 min on 32 vCPUs (Intel Xeon).", "HSE06 single point, 3 runs (spin-polarised, cell with vacuum): from 75 s (20 atoms, 28 k-points) to 18 min (80 atoms, 7 k-points) on 16 vCPUs, summing to 23 min.", "Together these used 65 vCPU-hours.", "These runs were for 4 cuts of its faces together."]}}